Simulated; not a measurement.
{"formula": "HfS2", "space_group": "P-3m1", "property": "point defect", "of": {"defect": "P on S's site"}, "method": {"name": "HSE06 supercell at one k-point, with the atoms relaxed from where r²SCAN+rVV10 left them after a search in PBEsol, and corrected for its size, with r²SCAN+rVV10's changes of energy in a larger supercell of 108 atoms", "program": "VASP 6.6.1, with our DFT code for the band gap and the permittivities, and pydefect 0.10.1 for the correction", "known_error": "Only two deep acceptors' levels were checked, which were 0.06 and 0.13 eV deeper than measured; those tests had no larger supercell and no relaxation in the hybrid."}, "notes": ["Charges from +3 to −1 were calculated, in a supercell of 54 atoms whose images lie 10.9 Å apart. There, at one mean-value k-point, away from Γ, VASP relaxed 22 defect structures with PBEsol, and then, with r²SCAN+rVV10, the best at each charge that the defect held. A relaxation stops, often at its first step in the second functional, once it is predicted to gain under 4 meV more in the first or 8 meV in the second, and that gain is counted. One that runs out of steps may have up to 50 meV left. The size correction (after Kumagai and Oba) uses a static permittivity of 5 to 36 by axis.", "Only the nearest neighbours are listed, so longer bonds may be left out.", "The remaining notes are on the crystal's structure and ground state.", "The gap in r²SCAN+rVV10 is typically 20 to 30% too narrow, by our tests."], "caution": "Some of these results are doubtful; see the notes after them.", "structure": {"cell": {"a": 3.63, "c": 5.88}, "sites": [["Hf", "1a", 0, 0, 0], ["S", "2d", "1/3", "2/3", 0.2445]], "relaxed_in": "r²SCAN+rVV10", "starting_structure": "a calculated one from the Materials Project"}, "values": {"host_band_gap_eV": 1.88, "stable_charges": null, "transition_levels": [{"charges": "+3/0", "above_valence_band_eV": null, "below_conduction_band_eV": null}, {"charges": "0/-1", "above_valence_band_eV": 0.6, "below_conduction_band_eV": 1.28}], "capture_of_a_carrier": {"charge_before": 0, "captures": "electron", "zero_phonon_line_eV": 1.28, "relaxation_energy_eV": 0.49, "mean_phonon_energy_meV": 27, "huang_rhys_factor": 18.1, "classical_barrier_to_nonradiative_capture_eV": 0.32, "emission_peak_if_radiative_eV": 0.79, "emission_width_at_300_K_eV": 0.39}}, "ground_state": {"method": "r²SCAN+rVV10", "program": "our DFT code", "energy_above_hull_meV_per_atom": 0, "magnetic_order": "none"}, "notes_on_the_results": {"notes": ["VASP then relaxed the perfect cell and six of the defect's structures in HSE06, on the same lattice but without dispersion forces. The perfect cell's atoms moved by up to 0.01 Å, which gained 0.01 eV, and the defect's structures were given the same moves beforehand. The valence-band top is the perfect cell's highest level, moved by r²SCAN's step from its k-point to the true top. The gap of 1.88 eV is HSE06's by our DFT code on r²SCAN's structure, plus the 0.02 eV by which relaxing widened it at the cell's k-point. These values leave out spin–orbit coupling, which hardly changes the ground state's gap.", "The study in r²SCAN has these doubts. The closed shell at a charge of +1 came out unstable beside a stable open one, from whose structure it wasn't started. So a lower form or spin of it may have been missed, and its energy and levels aren't settled. The hybrid started only from its structures, so a level beside a charge of +1 isn't settled here either.", "With r²SCAN+rVV10, VASP also relaxed the states that are stable or nearly so in a larger supercell, of 108 atoms whose images lie 13.9 Å apart, and corrected them likewise. That changed their energies by +0.51 eV at +3, +0.37 eV at +2, +0.18 eV at +1, −0.05 eV at 0 and −0.09 eV at −1. HSE06 wasn't run in that cell, and its energies at those charges are given the same changes. A still larger cell might move a level by up to as much again, either way.", "As the Fermi level rises through the gap, the defect's charge seems to go from +3 to 0, then −1. (+3/0) isn't settled, and came out 0.47 eV above the valence-band top and 1.41 eV below the conduction-band bottom. It takes more than one electron at once (negative U), and there the charge +2 lies 0.11 eV higher and +1 lies 0.07 eV higher. (0/−1) lies 0.60 eV above the valence-band top and 1.28 eV below the conduction-band bottom.", "Counting from the valence-band top, the study from r²SCAN+rVV10's energies, in HSE06's gap of 1.86 eV on r²SCAN's structure, has (+3/0) at 0.33 eV; (0/−1) at 0.59 eV. Not all of that study's levels are settled.", "At a charge of −1, it has 3 Hf at 2.50 Å, where S had 3 Hf at 2.54 Å. At a charge of 0, with one unpaired electron and 49% of the atoms' spin on one P, it has 3 Hf at 2.57 Å, where S had 3 Hf at 2.54 Å. At a charge of +3, it has 2 S at 2.14 Å and 1 Hf at 2.70 Å, where S had 3 Hf at 2.54 Å, and lies 1.7 Å off the site.", "At a charge of +1 it can rearrange, but the best such structure that was found misses being stable by 0.07 eV where it comes nearest: it has 1 S at 2.20 Å and 2 Hf at 2.66 Å, where S had 3 Hf at 2.54 Å, and lies 0.6 Å off the site, and one S atom has moved 1.0 Å towards the defect's site.", "The defect's own relaxation in HSE06 gained 0.02 eV at +3, 0.02 eV at +2, 0.02 eV at +1, 0.01 eV at 0 and 0.01 eV at −1.", "At a charge of 0 the defect can capture an electron from the conduction-band bottom, which frees 1.28 eV. The atoms then move, by 3.0 amu^½ Å in mass-weighted distance, and give 0.49 eV to phonons, so the emission peaks at 0.79 eV. Of that relaxation, 0.19 eV is the correction for the cell's size, mostly for the ions' polarisation beyond it. The motion and its forces are only those within the cell. By the forces that set off that motion, the phonons' mean energy is 27 meV, and so the Huang–Rhys factor is 18. That makes the band 0.27 eV wide at half its height in the cold, and 0.39 eV at 300 K. The two states' parabolas cross 0.32 eV up, which is the classical barrier to capture without light. Any error in HSE06's gap passes into these energies. Stiff modes rule the phonons' mean energy, so the Huang–Rhys factor is a lower bound. In our one test, HSE06 put the emission of C in GaN 0.6 eV too low.", "The remaining notes are on the crystal's structure and ground state.", "Only estimates put some other structures of this formula higher, so one may still be lower. They rest on stored DFT results in our DFT code's r²SCAN, shifted by a fit to the scale of our DFT code's r²SCAN+rVV10. Only the shift depends on structures that a learned potential relaxed."]}, "run_times": {"this_property": ["Our DFT code, r²SCAN single point, 2 runs (3 atoms): 3 s (196 k-points) and 5 s (700 k-points) on 4 vCPUs (AMD EPYC).", "Our DFT code, r²SCAN single point with band energies, 3 runs (3 atoms): from 4 s (320 k-points, bands at 4 k-points) to 6 s (196 k-points, bands at 119 k-points) on 4 vCPUs (AMD EPYC), summing to 15 s.", "Our DFT code, HSE06 single point with band energies (3 atoms, 288 k-points, bands at 4 k-points): 27 s on 16 vCPUs (AMD EPYC).", "Our DFT code, r²SCAN DFPT Γ-point phonons, permittivity and Born charges with their ground state (3 atoms, 288 k-points, 288-point k-mesh for the density and further k-points of its own for the field's response): 22 s on 4 vCPUs (AMD EPYC).", "pydefect, finite-size charge corrections, 40 runs: 2 to 5 s each on 4 vCPUs, summing to 2.0 min.", "Its runs, timed or not, include those on the perfect crystal, and the semilocal search for the defect's structures."]}}